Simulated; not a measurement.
{"step": "H2* → 2 H*", "covered_by": "NH*, 8 in the cell, or 7.8 a nm²", "face": "Ir(111)", "about": "Part of a network of reactions for the thermal atomic layer deposition of Ir on itself. The slab was cut from the crystal at rev-vdW-DF2's lattice (a = 3.859 Å), and is 11.1 Å thick, with its lowest 67% of atoms held. In rev-vdW-DF2's tests of this slab with Cl, CO and an adatom, a finer k-mesh than the energies' moved an energy of adsorption by up to 0.02 eV (1.0%), a wider cell (where the site was the same) by 0.05 eV (2.3%), and more held layers by 0.06 eV (2.9%), where the percentages are of those energies' mean size.", "method": "Plane-wave PAW DFT in our DFT code. rev-vdW-DF2 made the structures and vibrations, from starts that learned potentials proposed, and r²SCAN+rVV10, optB88-vdW and RPBE are single points on those structures. optB88-vdW is close kin to rev-vdW-DF2, so their agreement shows little. RPBE has no dispersion, so it binds large fragments too weakly, to the slab and to each other. A star marks what is adsorbed. Energies are electronic, with no zero-point energy unless they say so. PET-MAD ran with D3 dispersion. The slab is Ir96, with its lowest 64 atoms held, in a cell of 1.03 nm² by 27.5 Å, with a dipole correction. Its k-mesh is 2×2 shifted for structures and 3×3 shifted for energies, which are extrapolated from a Gaussian smearing of 0.2 eV. Each energy had a search for lower electronic states. rev-vdW-DF2's also tested for a magnet, and the other methods have spin only where it found one. In a bond or a structure the slab's atoms are marked (s) and the layer's (l), and z is from the slab's highest atom under the layer alone. Atoms count as bonded within 1.22 times the sum of their covalent radii plus 0.1 Å, and hollows of different stacking aren't told apart. Wavenumbers are with the slab held still, so by the reduced mass the stretch of a bond to one of its atoms is too low, by up to about half where that atom is much the lighter. The layer is held still too, so the stretch of a heavy atom's bond to one of its light atoms can be several times too low. The layer's copies are spectators, and whatever the equation names is added to them. Every structure has that same count, which stay whole on the slab but are arranged anew, and its energy is taken against the layer alone, as its own search arranged it, which needn't be the lowest way. What is added can squeeze the spectators into the rest of a small cell, which can cost more than on a wide face at this coverage. Only a metal atom that is added, bare or in a complex, may bond to spectators, and not if one of its ligands is their like. Any other bond to one counts as another species, and so as another step. Whether such a layer would form, or last at a process's temperature, isn't tested here. Each reactant and product is at its lowest found, in a cell of its own with the whole layer. But H2* was sought by landing the free molecule, so a lower form may lie behind a barrier. A path may pass through such a form, and the values still count from the given one.", "the_layer_alone_in_rev-vdW-DF2": {"copies_by_their_bonds": {"N to 3 Ir": 8}}, "search": "The learned potential PET-MAD began 18 scans and 40 guesses with the bonds half made, tried tops in 32 further arrangements of the spectators, and refined the lowest. DFT tried 3 of its lowest paths, and a lower one may exist. Moves between sites, of the spectators too, are taken to be faster than the step.", "known_errors": ["Against 15 barriers of small molecules on Ru, Rh, Ir and NiAl, derived from measurements (three are those of functionals that match molecular beams, one of them RPBE), the mean absolute error was 0.41 eV (46% of the mean size) in rev-vdW-DF2, 0.50 (55%) in r²SCAN+rVV10, 0.35 (39%) in optB88-vdW and 0.16 (18%) in RPBE. On average rev-vdW-DF2 put the 7 from the gas 0.56 eV (77%) too low, the 5 splittings on the surface 0.29 eV (31%) too low and the 3 recombinations 0.28 eV (22%) too high. In rev-vdW-DF2, 29 differences between them of over 0.2 eV (0.87 on average) were 58% off, and 86% had the right sign. So rev-vdW-DF2 missed our pass mark (0.2 eV and 25%, with differences under 50% off and 85% right in sign). RPBE met it. Trends between faces are barely tested. No measured case had a halogen, a precursor or a large ligand, or was on Mo or a silicide.", "That check is of clean faces. Among spectators only two values were checked, water's binding among O on Ru and CO's barrier to burning among O on Rh (with 0.44 of a layer, against the measured 0.5), and the mean absolute error was 0.18 eV (20% of the mean size) in rev-vdW-DF2, 0.33 (37%) in r²SCAN+rVV10, 0.18 (21%) in optB88-vdW and 0.27 (30%) in RPBE. These are too few for a pass.", "A lower arrangement may exist. A fragment that is no step's reactant has seldom had such a start.", "Of 161 random states and tops on covered faces, a search twice as long from another seed found one lower by over 0.1 eV for 29 (18%), by 1.12 eV at most, and only a higher one for 25. It found one for 1 of the 2 that had none.", "In 14 random cases with no spin in the narrower cells, VASP's r²SCAN+rVV10 gave the saddles' heights over their two ends within 0.008 eV of this program's on average (1.0% of their mean size), and 0.04 eV at worst."], "outcome": "The top is a saddle that was converged on DFT's forces, with a negative curvature along its mode. DFT relaxations from its two sides gave the structures before and after it. Those could stop at 0.05 eV/Å, so either may be a shelf and no true minimum. The saddle's mode hardly changes the reacting H–H distance, so it's mainly another motion, such as a turn, a slide or an approach to the slab.", "top_above_the_reactants_eV": {"covered": {"optB88-vdW": 0.68, "RPBE": 0.6}, "clean": {"rev-vdW-DF2": 0.06, "r²SCAN+rVV10": 0.0, "optB88-vdW": 0.07, "RPBE": 0.16}}, "top_above_the_free_molecule_eV": {"covered": {"r²SCAN+rVV10": 0.5, "optB88-vdW": 0.55, "RPBE": 0.6, "signs": "agree"}, "clean": {"rev-vdW-DF2": 0.01, "r²SCAN+rVV10": -0.06, "optB88-vdW": 0.01, "RPBE": 0.18}}, "top_above_the_products_eV": {"covered": {"r²SCAN+rVV10": 1.92, "optB88-vdW": 1.5, "RPBE": 0.99}, "clean": {"rev-vdW-DF2": 1.01, "r²SCAN+rVV10": 1.19, "optB88-vdW": 0.95, "RPBE": 0.93}}, "reaction_energy_eV": {"covered": {"rev-vdW-DF2": -0.89, "r²SCAN+rVV10": -1.29, "optB88-vdW": -0.82, "RPBE": -0.39, "range": "0.90 eV, 106% of their mean size (0.47 eV without RPBE)", "signs": "agree"}, "clean": {"rev-vdW-DF2": -0.96, "r²SCAN+rVV10": -1.18, "optB88-vdW": -0.88, "RPBE": -0.77}}, "rise_of_the_top_from_the_clean_face_eV": {"r²SCAN+rVV10": 0.55, "optB88-vdW": 0.54, "RPBE": 0.42, "signs": "agree"}, "rates": {"about": "By transition-state theory, at kT/h over the highest in free energy of the top and the two sides, with no tunnelling, diffusion or count of equivalent paths. Where two fragments meet, a constant is per site, and is to be multiplied by both coverages. The adsorbate's atoms vibrate harmonically on a rigid slab, with imaginary modes and those under 50 cm⁻¹ raised to that, which understates the entropy of what is loosely bound. They leave out the layer's own vibrations and the entropy of its arrangements.", "°C": [200, 300, 400], "forward": {"rev-vdW-DF2_zero_point_change_to_the_top_eV": -0.03, "rev-vdW-DF2_prefactor_over_the_top_at_300_°C_per_s": "3.3e+12", "log10_rate_constant_per_s": {"rev-vdW-DF2": [6.1, 7.2, 8.0], "r²SCAN+rVV10": [6.1, 7.2, 8.0], "optB88-vdW": [5.5, 6.8, 7.6], "RPBE": [6.4, 7.5, 8.2], "range": [0.9, 0.7, 0.6], "range_without_RPBE": [0.6, 0.4, 0.4]}}, "backward": {"rev-vdW-DF2_zero_point_change_to_the_top_eV": -0.09, "rev-vdW-DF2_prefactor_over_the_top_at_300_°C_per_s": "1.6e+14", "log10_rate_constant_per_s": {"rev-vdW-DF2": [-1.3, 1.6, 3.6], "r²SCAN+rVV10": [-5.5, -2.0, 0.6], "optB88-vdW": [-1.0, 1.8, 3.7], "RPBE": [4.4, 6.2, 7.5], "range": [9.9, 8.2, 6.9], "range_without_RPBE": [4.5, 3.8, 3.1]}}, "from_the_gas": {"about": "Of an ideal gas that is trapped at every collision, and then either leaves or takes this step, on 15 sites a nm². It assumes a free way to where the path begins, which may be a ready hole in the layer, so the real chance may be orders of magnitude lower.", "collisions_per_site_and_s_at_10_Pa": [57000.0, 52000.0, 48000.0], "log10_chance_per_collision_if_the_way_in_is_free": {"rev-vdW-DF2": [-6.2, -5.1, -4.3], "r²SCAN+rVV10": [-6.0, -4.9, -4.2], "optB88-vdW": [-6.6, -5.4, -4.6], "RPBE": [-7.1, -5.9, -5.0], "range": [1.1, 1.0, 0.8], "range_without_RPBE": [0.6, 0.5, 0.4]}}}, "in_rev-vdW-DF2": {"apart": {"H2*": "it lies clear of the slab", "H*": "H to 1 Ir"}, "along_the_path": {"before": {"eV_against_the_top_on_the_structures_mesh": -0.17, "parting_H1–H2_Å": 0.76, "bonded": "it lies clear of the slab"}, "top": {"eV_against_the_top_on_the_structures_mesh": 0.0, "parting_H1–H2_Å": 0.78, "bonded": "no bond to the slab"}, "after": {"eV_against_the_top_on_the_structures_mesh": -0.35, "parting_H1–H2_Å": 1.61, "bonded": "H to 1 Ir (×2)"}}, "at_the_top": {"bonds_to_the_slab_Å": "none, and the nearest contact is 2.24 Å", "own_bonds_Å": {"H1–H2": 0.78}, "bader_charge_e": -0.01, "bader_charges_e": {"H1": 0.0, "H2": -0.01}, "work_function_eV": {"the_layer_alone": 2.9, "with_it": 2.77}, "wavenumbers_cm-1": "363i 66 251 292 360 3869", "to_the_nearest_spectators_Å": ["H1–N(l) 2.89", "H2–N(l) 2.91", "H1–N(l) 3.26"], "structure_Å": "H1 0.00 0.00 2.02; H2 -0.49 0.60 2.09; N(l) -0.17 -2.76 1.18; N(l) -2.90 1.95 1.18; N(l) 2.49 1.91 1.12"}}, "notes": ["On the clean face, the saddle's mode hardly changes the reacting H–H distance, so it's mainly another motion, such as a turn, a slide or an approach to the slab."], "doubts": ["Some of these results are doubtful; see the notes after them."], "notes_on_the_results": {"doubts": ["The clean face's top has a second imaginary mode, of 129i cm⁻¹, so a lower structure may lie near."]}, "run_times": ["a search for a fragment's layers with the learned potential PET-MAD (136 atoms): 1,955 s on 16 vCPUs (AMD EPYC).", "anneals by molecular dynamics, and relaxations with a learned potential, and not DFT (112 atoms): 103 s on one shared H100.", "relaxations with a learned potential, and not DFT (112 atoms): 1 s on one shared H100.", "rev-vdW-DF2 relaxation of a slab in our DFT code, 4 runs (112 atoms): 80 to 98 s each on 16 vCPUs (AMD EPYC).", "rev-vdW-DF2 single point on a slab in our DFT code, with a search for lower electronic states, 3 runs (112 to 114 atoms): 135 to 500 s each on 16 vCPUs (AMD EPYC, Intel Xeon).", "a search for a fragment's poses with the learned potential PET-MAD (98 atoms): 132 s on 16 vCPUs (AMD EPYC).", "a search for a step's saddles with the learned potential PET-MAD, 2 runs (98 to 114 atoms): 1,114 to 1,309 s each on 16 vCPUs (AMD EPYC).", "a search for a fragment's poses among spectators with the learned potential PET-MAD (114 atoms): 261 s on 16 vCPUs (AMD EPYC).", "rev-vdW-DF2 search for a saddle and its ends in our DFT code, with the learned potential PET-MAD choosing the steps (114 atoms): 2,597 s on 16 vCPUs (AMD EPYC).", "r²SCAN+rVV10 single point on a slab in our DFT code, with a search for lower electronic states, 2 runs (112 to 114 atoms): 229 to 231 s each on 16 vCPUs (AMD EPYC).", "optB88-vdW single point on a slab in our DFT code, with a search for lower electronic states, 2 runs (112 to 114 atoms): 57 to 77 s each on 16 vCPUs (AMD EPYC).", "RPBE single point on a slab in our DFT code, with a search for lower electronic states, 2 runs (112 to 114 atoms): 57 to 94 s each on 16 vCPUs (AMD EPYC).", "rev-vdW-DF2 force constants of an adsorbate by finite differences in our DFT code (114 atoms): 230 s on 16 vCPUs (AMD EPYC)."]}